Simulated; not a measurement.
{"formula": "La2BiAs3", "space_group": "Imm2", "property": "band gap under pressure", "method": {"name": "r²SCAN+rVV10, from cells of slightly less and more volume with the shape and atoms relaxed, at 0 K", "program": "dft", "known_error": "In our tests of r²SCAN on nine mostly stiff crystals without moments, the gap's dE/d ln V was on average 1.0 eV from the measured one and its dE/dP 7 meV per GPa, though a soft crystal's error per GPa can be many times that."}, "notes": ["The remaining notes are on the crystal's structure and ground state.", "Without spin–orbit coupling, the gap in r²SCAN+rVV10 of a compound of Pb, Bi or Po can be far wider than the real one, as it is in PbTe and Bi₂Te₃.", "With spin–orbit coupling a gap in r²SCAN+rVV10 is usually too narrow, so it needn't be nearer the real one than the gap without."], "caution": "Some of these results are doubtful; see the notes after them.", "values": {"gap_slope_with_pressure_meV_per_GPa": -31.7, "gap_slope_with_log_volume_eV": 2.05, "least_direct_gap_slope_with_log_volume_eV": 2.08, "hydrostatic_bulk_modulus_GPa": 64.6}, "structure": {"cell": {"a": 4.305, "b": 18.428, "c": 4.384}, "sites": [["La", "4d", 0, 0.3345, 0], ["Bi", "2a", 0, 0, 0.0715], ["As", "2b", 0, 0.5, -0.008], ["As", "4d", 0, 0.167, 0.0064]], "relaxed_in": "r²SCAN+rVV10", "starting_structure": "a calculated one from the Alexandria database"}, "ground_state": {"method": "r²SCAN+rVV10", "program": "dft", "energy_above_hull_meV_per_atom": 41, "band_gap_eV": 0.25, "band_gap_with_spin_orbit_eV": 0.0, "magnetic_order": "none"}, "notes_on_the_results": {"notes": ["With 1% less and more volume (steps of 0.01 in ln V), and the shape and atoms relaxed, the pressure changes by +0.66 and −0.63 GPa, which is a bulk modulus of 64.6 GPa. Each 1% of volume changes a by 0.29%, b by 0.33% and c by 0.38%.", "The r²SCAN+rVV10 gap changes by −21 meV when squeezed and by +20 meV when stretched, so dE/d ln V is 2.05 eV and dE/dP is −31.7 meV per GPa.", "The least direct gap changes by −21 meV when squeezed and by +21 meV when stretched, so its dE/d ln V is 2.08 eV and its dE/dP is −32.2 meV per GPa.", "Spin–orbit coupling closes the gap in r²SCAN+rVV10, so these values, which leave it out, may be far off."]}, "run_times": {"this_property": ["r²SCAN+rVV10 relaxation in a fixed cell, 6 runs (6 atoms, 243 k-points): from 9 s (1 step) to 18 s (5 steps) on 16 vCPUs (AMD EPYC), summing to 90 s.", "r²SCAN+rVV10 single point with band energies, 3 runs (6 atoms, 147 k-points, bands at 157 k-points): 11 to 14 s each on 16 vCPUs (AMD EPYC), summing to 38 s.", "Together these used 34 vCPU-minutes."]}}